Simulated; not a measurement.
{"formula": "Ca3MgI2Br6", "space_group": "C2/m", "property": "Bader charges", "method": {"name": "r²SCAN+rVV10, with Bader's analysis of the density", "program": "our DFT code", "known_error": "In our tests on over 100 crystals, our DFT code's and VASP's mean charges of an element differed by 0.01 e in the median, and by about 0.3 e at most, in perchlorates, where our DFT code's match a calculation with all the electrons."}, "notes": ["A Bader charge is not an oxidation state: in a salt it's usually smaller, and in an alloy it also counts how the atoms share the space.", "Our own script averages the atoms' charges, and gives any maximum of the density on a bond between two like atoms of a non-metal or metalloid to those atoms.", "The values leave out spin–orbit coupling.", "The remaining notes are on the crystal's structure and ground state.", "The gap of a halide in r²SCAN+rVV10 is typically 25 to 35% too narrow, by our tests.", "With spin–orbit coupling a gap in r²SCAN+rVV10 is usually too narrow, so it needn't be nearer the real one than the gap without."], "values": {"mean_charges_e": {"Ca": 1.55, "Mg": 1.72, "I": -0.74, "Br": -0.82}, "mean_basin_volumes_Å3": {"Ca": 14.0, "Mg": 6.2, "I": 50.6, "Br": 40.4}}, "structure": {"cell": {"a": 14.452, "b": 8.227, "c": 6.636, "beta": 93.78}, "sites": [["Ca", "2a", 0, 0, 0], ["Ca", "4f", 0.25, 0.25, 0.5], ["Mg", "2d", 0, 0.5, 0.5], ["I", "4i", 0.1843, 0, 0.8006], ["Br", "4i", 0.3409, 0, 0.2809], ["Br", "8j", 0.0724, 0.2605, 0.2674]], "relaxed_in": "r²SCAN+rVV10", "starting_structure": "a calculated one from the Alexandria database"}, "ground_state": {"method": "r²SCAN+rVV10", "program": "our DFT code", "energy_above_hull_meV_per_atom": 44, "magnetic_order": "none"}, "run_times": {"this_property": ["Our DFT code, r²SCAN+rVV10 single point with Bader charges (12 atoms, 96 k-points): 15 s on 16 vCPUs (Intel Xeon)."]}}